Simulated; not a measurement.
{"material": "amorphous Ta₇₈Zr₂₂ oxide", "family": "optical oxide films and glasses", "design": {"base": "Ta", "second": "Zr", "second_percent": 22, "third": null, "third_percent": 0, "fourth": null, "fourth_percent": 0}, "nominal_atomic_percent": {"O": 70.5, "Ta": 23.01, "Zr": 6.49}, "method": "One cell of this glass, which learned potentials quenched from the melt and DFT then relaxed. One cell's values scatter about the glass's. Springs kept the hot anions from pairing. So fast a quench leaves more disorder than a real glass has, and the composition may really crystallise or unmix. VASP then calculated the cells in r²SCAN+rVV10 at one k-point, without spin. A cell counts as relaxed if no force is over 0.15 eV/Å. A learned potential proposes how the ions follow a strain or a field, and directions in which it slides are pinned. That can leave one cell's modulus a fifth too high. The moduli are Voigt's averages, an upper bound. Neighbours are counted within 1.32 times the cation's usual distance to its three nearest anions, and their means are over the cations. The mean bond length averages each kind of bond's median. The formation energy is from the elements' crystals and molecules, whose runs had their own cutoff and k-meshes, with no correction. The electrons' responses are plain r²SCAN's. The spectrum is of independent electrons on a finer mesh, with the empty bands raised by HSE06's shift. Tauc's line is fitted where α is 30,000 to 200,000 per cm, and no gap is given where it ends well below the cells' lowest transitions. The index is at 633 nm, from ε∞ in a finite field, with that spectrum's dispersion.", "check_against_measurements": {"summary": "Against measurements on dense films and bulk glasses of oxides and oxynitrides, this method's mean error, and its root-mean-square error in a change, were: density 1% low and 5% (45 cases); Young's modulus 18% low and 21% (29 cases); index 1% high and 3% (34 cases); dielectric constant κ 3% low and 37% (76 cases); Tauc gap 13% low and 23% (31 cases, and 1 with no value). Over amorphous materials of all sorts, they were 1% high and 2% for 50 bond lengths, and 1% high and 13% for 53 coordination numbers. No formation energy or thermal conductivity was compared.", "properties": {"density": {"bar": "met", "least_change_taken_as_resolved": "12%"}, "Young's modulus": {"bar": "missed, with an error in a change of 21% (23% among films), against a bar of 11% and 64% for predicting no change", "least_change_taken_as_resolved": "26%"}, "refractive index": {"bar": "missed, with an error in a change of 4.1% among films, against a bar of 3.5% and 19% for predicting no change", "least_change_taken_as_resolved": "7%"}, "dielectric constant κ": {"bar": "missed, with an error in a change of 37% (45% among films), against a bar of 15% and 90% for predicting no change", "least_change_taken_as_resolved": "57%"}, "Tauc gap": {"bar": "missed, with an error in a change of 23%, against a bar of 9% and 39% for predicting no change", "least_change_taken_as_resolved": "26%"}, "mean bond length": {"bar": "missed, with an error in a change of 2.7% among films, against a bar of 2% and 22% for predicting no change", "least_change_taken_as_resolved": "4%"}, "mean coordination number": {"bar": "missed, with an error in a change of 13% (15% among films), against a bar of 10% and 69% for predicting no change", "least_change_taken_as_resolved": "17%"}}}, "atoms_in_the_cell": {"O": 69, "Ta": 22, "Zr": 7}, "density_g_per_cm3": 7.11, "youngs_modulus_gpa": 87.671, "mean_coordination": 5.69, "mean_bond_length_angstrom": 1.991, "formation_energy_ev_per_atom": -3.145, "static_dielectric_constant": 18.628, "refractive_index": 2.115, "tauc_gap_ev": 4.842, "bulk_modulus_gpa": 59.18, "shear_modulus_gpa": 34.982, "electronic_dielectric_constant": 4.296, "hse06_gap_between_levels_at_gamma_ev": 4.551, "failures": [], "structure_from_the_learned_potential": {"cubic_cell_side_angstrom": 11.126, "positions_angstrom": {"O": [[6.295, 8.053, 1.823], [5.711, 10.581, 3.566], [3.64, 8.304, 8.926], [1.938, 1.266, 6.473], [6.766, 1.348, 5.058], [9.059, 0.125, 4.209], [1.931, 6.654, 10.474], [3.962, 10.221, 1.373], [5.625, 3.219, 3.324], [4.694, 1.955, 6.566], [0.157, 0.646, 10.782], [3.694, 3.46, 4.674], [1.795, 6.653, 2.764], [8.762, 7.566, 1.138], [9.556, 6.046, 9.621], [10.082, 0.476, 8.379], [6.471, 7.271, 7.418], [1.497, 5.142, 5.2], [6.496, 0.037, 8.697], [1.065, 6.314, 7.924], [6.169, 4.301, 10.769], [10.247, 3.5, 3.151], [8.532, 1.501, 10.046], [8.324, 8.811, 8.99], [7.08, 10.627, 0.937], [2.726, 3.703, 7.445], [10.158, 5.03, 5.709], [3.364, 10.567, 5.198], [7.5, 2.168, 1.526], [0.637, 7.692, 5.189], [4.103, 5.4, 9.331], [4.157, 5.341, 2.051], [0.269, 8.805, 1.299], [0.339, 5.475, 1.174], [9.726, 7.561, 7.134], [8.007, 5.309, 7.442], [10.154, 6.715, 3.264], [9.474, 2.418, 5.392], [7.029, 6.947, 10.181], [5.197, 4.576, 6.366], [8.592, 4.61, 0.967], [10.707, 3.408, 10.558], [5.319, 6.523, 4.573], [0.317, 10.061, 6.295], [7.569, 2.493, 7.462], [9.309, 10.072, 0.011], [5.513, 9.264, 10.269], [3.721, 7.437, 0.92], [9.868, 1.023, 1.869], [1.607, 9.915, 3.562], [8.408, 10.691, 6.823], [2.679, 4.239, 0.052], [3.981, 8.418, 3.377], [1.991, 3.949, 2.588], [10.151, 3.144, 7.999], [7.95, 6.588, 4.886], [4.354, 2.363, 9.294], [8.077, 8.861, 3.709], [1.637, 1.895, 8.945], [7.336, 4.077, 5.344], [0.662, 1.196, 4.136], [6.002, 9.689, 6.279], [11.084, 9.086, 9.219], [3.787, 10.944, 8.139], [3.382, 1.215, 3.009], [4.628, 2.916, 1.069], [3.402, 6.471, 6.867], [2.124, 9.78, 10.624], [6.851, 5.783, 2.597]], "Ta": [[3.945, 10.334, 3.348], [3.648, 3.01, 2.754], [5.044, 6.969, 2.71], [8.985, 3.699, 6.626], [10.048, 1.605, 3.694], [8.022, 6.936, 8.678], [8.258, 7.198, 2.945], [11.015, 1.921, 9.359], [8.034, 0.891, 8.232], [2.364, 5.826, 1.018], [0.165, 9.882, 10.879], [2.854, 6.642, 8.718], [10.032, 5.036, 11.121], [3.321, 1.593, 7.773], [1.522, 11.024, 5.259], [6.596, 5.99, 5.96], [5.799, 2.882, 5.245], [3.187, 4.744, 6.076], [4.414, 3.799, 10.413], [3.795, 9.08, 11.075], [8.414, 0.746, 0.692], [0.007, 6.502, 6.407]], "Zr": [[0.328, 4.958, 3.442], [7.535, 8.798, 0.083], [9.986, 9.59, 7.622], [0.66, 8.207, 3.147], [6.663, 3.942, 1.564], [7.28, 10.467, 4.879], [5.296, 9.62, 8.061]]}}, "structure_relaxed_by_dft": {"cubic_cell_side_angstrom": 11.016, "positions_angstrom": {"O": [[6.374, 7.893, 1.807], [5.771, 10.414, 3.484], [3.587, 8.27, 8.855], [1.923, 1.344, 6.338], [6.793, 1.295, 4.871], [9.24, 10.99, 4.378], [1.915, 6.663, 10.402], [3.962, 10.052, 1.383], [5.567, 3.151, 3.34], [4.638, 1.839, 6.483], [0.111, 0.752, 10.768], [3.669, 3.4, 4.665], [1.82, 6.611, 2.772], [8.813, 7.126, 0.95], [9.4, 6.023, 9.415], [9.92, 0.479, 8.453], [6.269, 7.252, 7.334], [1.469, 5.161, 5.185], [6.449, 0.118, 8.589], [1.03, 6.274, 7.877], [6.152, 4.218, 10.701], [10.162, 3.401, 3.081], [8.372, 1.6, 10.016], [8.174, 8.778, 8.895], [6.915, 10.505, 0.829], [2.749, 3.74, 7.362], [10.024, 5.007, 5.639], [3.396, 10.389, 5.212], [7.515, 2.031, 1.749], [0.645, 7.714, 5.172], [4.098, 5.378, 9.272], [4.114, 5.188, 1.991], [0.263, 8.702, 1.263], [0.331, 5.445, 1.208], [9.577, 7.545, 7.026], [7.844, 5.321, 7.281], [10.057, 6.595, 3.284], [9.354, 2.391, 5.286], [6.892, 6.867, 10.052], [5.196, 4.463, 6.438], [8.505, 4.425, 1.002], [10.573, 3.66, 10.382], [5.006, 6.141, 4.515], [0.394, 10.006, 6.333], [7.243, 2.52, 7.153], [9.189, 9.914, 0.039], [5.487, 9.162, 10.145], [3.762, 7.321, 0.943], [9.781, 0.748, 1.904], [1.676, 9.806, 3.5], [8.334, 10.721, 6.776], [2.627, 4.166, 0.032], [4.07, 8.262, 3.389], [1.977, 3.89, 2.578], [9.714, 2.969, 7.954], [7.626, 6.785, 4.75], [4.338, 2.329, 9.192], [8.247, 8.869, 3.359], [1.534, 1.983, 8.834], [7.27, 4.145, 5.158], [0.755, 1.207, 4.028], [6.048, 9.613, 6.186], [10.977, 8.992, 9.165], [3.696, 10.849, 8.079], [3.391, 1.127, 3.054], [4.596, 2.789, 1.065], [3.411, 6.496, 6.795], [2.113, 9.78, 10.55], [6.769, 5.652, 2.581]], "Ta": [[3.989, 10.179, 3.347], [3.627, 2.928, 2.751], [5.017, 6.783, 2.657], [8.802, 3.69, 6.454], [10.001, 1.507, 3.636], [7.881, 6.91, 8.53], [8.202, 7.115, 2.848], [10.821, 2.057, 9.393], [7.948, 1.051, 8.128], [2.319, 5.746, 1.017], [0.178, 9.848, 10.792], [2.827, 6.59, 8.634], [9.786, 5.283, 0.088], [3.228, 1.617, 7.717], [1.567, 10.91, 5.208], [6.414, 5.951, 5.895], [5.796, 2.788, 5.279], [3.217, 4.771, 5.972], [4.392, 3.754, 10.327], [3.762, 8.961, 10.938], [8.305, 0.681, 0.692], [0.003, 6.482, 6.341]], "Zr": [[0.326, 4.866, 3.421], [7.451, 8.664, 0.055], [9.885, 9.583, 7.586], [0.644, 8.145, 3.129], [6.624, 3.787, 1.607], [7.337, 10.347, 4.795], [5.26, 9.575, 7.95]]}}, "run_times": ["melt and quench on the learned potential PET-MAD-S 1.6 (with VASP's single points, to correct its pressure), 6 runs (98 to 102 atoms): 5,098 to 7,630 s each on 4 vCPUs (AMD EPYC, Intel Xeon).", "r²SCAN+rVV10 relaxation in VASP, 6 runs (98 to 102 atoms): 489 to 3,289 s each on 16 vCPUs (AMD EPYC, Intel Xeon).", "r²SCAN response to a field in VASP, 4 runs (98 to 102 atoms): 1,272 to 2,618 s each on 16 vCPUs (AMD EPYC, Intel Xeon).", "r²SCAN+rVV10 force constants in VASP, 4 runs (98 to 102 atoms): 349 to 826 s each on 16 vCPUs (AMD EPYC, Intel Xeon).", "r²SCAN+rVV10 elastic constants in VASP, 6 runs (98 to 102 atoms): 988 to 1,439 s each on 16 vCPUs (AMD EPYC, Intel Xeon).", "HSE06 levels in VASP, 4 runs (98 to 102 atoms): 282 to 401 s each on 16 vCPUs (AMD EPYC).", "r²SCAN optical spectrum in VASP, 4 runs (98 to 102 atoms): 492 to 1,250 s each on 16 vCPUs (AMD EPYC, Intel Xeon).", "r²SCAN response to a field in VASP (again, by damped steps, as the Born charges had missed their sum rule) (98 atoms): 3,393 s on 16 vCPUs (AMD EPYC)."]}